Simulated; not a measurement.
{"formula": "Fe3Pd13", "space_group": "Amm2", "property": "Bader charges", "method": {"name": "r²SCAN, with Bader's analysis of the density", "program": "our DFT code", "known_error": "In our tests on over 100 crystals, our DFT code's and VASP's mean charges of an element differed by 0.01 e in the median, and by about 0.3 e at most, in perchlorates, where our DFT code's match a calculation with all the electrons."}, "notes": ["Sites are numbered by element in the order of the structure's list, and are given only where an element's atoms differ by 0.05 e or more.", "A Bader charge is not an oxidation state: in a salt it's usually smaller, and in an alloy it also counts how the atoms share the space.", "Our own script averages the atoms' charges, and gives any maximum of the density on a bond between two like atoms of a non-metal or metalloid to those atoms.", "Electrons between the atoms, as in an electride, count as an atom's unless the density has a maximum there.", "The remaining notes are on the crystal's structure and ground state.", "r²SCAN puts the magnetic metals Cr, Fe and Co too low in energy beside many of their compounds, so one that has been made can seem unstable, most of all where that element is among its competing phases.", "r²SCAN can give a metal moments that are too large, or that the real one lacks, and can choose the wrong order."], "values": {"mean_charges_e": {"Fe": 0.84, "Pd": -0.19}, "charges_of_unlike_sites_e": {"Pd1": -0.14, "Pd2": -0.15, "Pd3": -0.19, "Pd4": -0.13, "Pd5": -0.28, "Pd6": -0.18, "Pd7": -0.22}, "mean_basin_volumes_Å3": {"Fe": 10.7, "Pd": 15.4}}, "structure": {"cell": {"a": 7.696, "b": 7.646, "c": 7.918}, "sites": [["Fe", "2a", 0, 0, 0], ["Fe", "4c", 0.2609, 0, 0.2768], ["Pd", "2a", 0, 0, 0.5184], ["Pd", "2b", 0.5, 0, 0.0245], ["Pd", "2b", 0.5, 0, 0.5183], ["Pd", "4c", 0.2399, 0, 0.7696], ["Pd", "4d", 0, 0.2255, 0.2617], ["Pd", "4e", 0.5, 0.2477, 0.2713], ["Pd", "8f", 0.2445, 0.2418, 0.0205]], "relaxed_in": "r²SCAN", "starting_structure": "a calculated one from the Alexandria database"}, "ground_state": {"method": "r²SCAN", "program": "our DFT code", "energy_above_hull_meV_per_atom": 17, "magnetic_order": "ferromagnetic"}, "run_times": {"this_property": ["Our DFT code, r²SCAN single point with Bader charges (16 atoms, 392 k-points, spin-polarised): 2.9 min on 16 vCPUs (AMD EPYC)."]}}